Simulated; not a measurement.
{"formula": "MgZn2S3", "space_group": "Imm2", "property": "point defect", "of": {"defect": "interstitial H"}, "method": {"name": "r²SCAN supercell at one k-point, searched from several starting structures in PBEsol, corrected for its size, and set against HSE06's band edges", "program": "VASP 6.6.1, with our DFT code for the band edges and the permittivity, and pydefect 0.10.1 for the correction", "known_error": "Hydrogen's levels were 0.07 eV from measured ones on average in eight semiconductors, though in wide gaps it came out deep where a shallow state is also seen; formation energies were 0.5 eV off for Schottky and Frenkel pairs, nearly all in halides, and a like calculation of neutral oxygen vacancies was 0.8 eV off."}, "notes": ["Charges from +1 to −1 were calculated, in a supercell of 48 atoms whose images lie 9.5 Å apart. There, at one mean-value k-point, away from Γ, VASP relaxed twelve defect structures with PBEsol, and then, with r²SCAN, the best at each charge that the defect held. A relaxation stops, often at its first step in the second functional, once it is predicted to gain under 4 meV more in the first or 8 meV in the second, and that gain is counted. One that runs out of steps may have up to 50 meV left. The size correction (after Kumagai and Oba) uses a static permittivity of 7.7 to 7.9 by axis.", "H₂ is taken as no richer than at 1000 K and 1 bar, and all else is at 0 K. Steam and hydrogen's other gaseous compounds are counted only as solids at 0 K, so in a crystal that hydrogen reduces easily the true formation energy is higher.", "Only its likeliest places were calculated, so a lower one may have been missed. Only the nearest neighbours are listed, so longer bonds may be left out. HSE06 often makes so wide a gap too narrow, by a few tenths of an eV or, in the widest, by over 2 eV, so levels may lie further from one edge or both than is given, and one just inside the true gap may be missed. The edges' error also passes into the formation energies of charged states, and of those with a shallow or localised carrier.", "The remaining notes are on the crystal's structure and ground state.", "The gap in r²SCAN is typically 20 to 30% too narrow, by our tests."], "caution": "Some of these results are doubtful; see the notes after them.", "values": {"host_band_gap_eV": 3.69, "stable_charges": [1, -1], "transition_levels": [{"charges": "+1/-1", "above_valence_band_eV": 2.12, "below_conduction_band_eV": 1.58}], "formation_energy_with_fermi_level_at_valence_band_top_eV": {"+1": 0.14, "0": 2.89, "-1": 4.37}, "formation_energy_with_fermi_level_in_mid_gap_eV": 1.98, "growth_for_these_energies": {"favours_the_defect": "most", "chemical_potentials_from_elements_at_0_K_eV": {"H": -0.71}, "in_equilibrium_with": ["H₂ gas at 1000 K and 1 bar"]}}, "structure": {"cell": {"a": 3.869, "b": 11.63, "c": 5.489}, "sites": [["Mg", "2a", 0, 0, 0], ["Zn", "4d", 0, 0.3315, 0.001], ["S", "2b", 0, 0.5, 0.2335], ["S", "4d", 0, 0.1716, 0.2585]], "relaxed_in": "r²SCAN", "starting_structure": "a calculated one from the Alexandria database"}, "ground_state": {"method": "r²SCAN", "program": "our DFT code", "energy_above_hull_meV_per_atom": 21, "magnetic_order": "none"}, "notes_on_the_results": {"notes": ["Aligned by the mean electrostatic potential, HSE06's valence-band top lies 0.46 eV below r²SCAN's, and its conduction-band bottom 0.14 eV above r²SCAN's, whose gap is 3.09 eV with the supercell's settings. Unless it is said below, a deep level stays put while those edges move, so its depth changes by that edge's shift.", "The level (+1/−1) takes more than one electron at once (negative U), and there the charge 0 lies 0.64 eV higher.", "At a charge of +1, it has 1 S at 1.35 Å, and one Zn atom has moved 0.7 Å away from it. At a charge of −1, it has 1 Zn at 1.84 Å and 2 Mg at 1.96 Å.", "Another form of this crystal is 4 meV per atom lower, so this one may be unstable to a distortion that this supercell can't hold."]}, "run_times": {"this_property": ["Our DFT code, r²SCAN single point (6 atoms, 72 k-points): 8 s on 4 vCPUs (AMD EPYC).", "Our DFT code, HSE06 single point (6 atoms, 48 k-points): 18 s on 16 vCPUs (AMD EPYC).", "Our DFT code, r²SCAN single point with band energies (6 atoms, 144 k-points, bands at 4 k-points): 8 s on 4 vCPUs (AMD EPYC).", "Our DFT code, r²SCAN DFPT Γ-point phonons, permittivity and Born charges with their ground state (6 atoms, 72 k-points, further k-points of its own for the field's response): 30 s on 4 vCPUs (AMD EPYC).", "pydefect, finite-size charge corrections, 12 runs: 2 to 3 s each on 4 vCPUs, summing to 25 s.", "Its runs, timed or not, include those on the perfect crystal, and any on an element, but not those behind its hull of competing phases."]}}